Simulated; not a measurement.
{"formula": "Tl2BaO4", "space_group": "Fd-3m", "property": "spin–orbit splittings at the band edges", "method": {"name": "r²SCAN with spin–orbit coupling", "program": "dft", "known_error": "In our tests on 11 semiconductors with no atom heavier than tellurium, r²SCAN's split-off energies were typically 5% under the measured ones (in Carrier and Wei, arXiv:cond-mat/0403409), while its gaps are usually too narrow, and its spin splittings have had only one test against measurement (Sakano et al., arXiv:1205.3005)."}, "notes": ["The bands, and so the gap, were made self-consistent with spin–orbit coupling, with no atom moved.", "The crystal has an inversion, which with time reversal keeps every level twofold, so no band's spins are split."], "caution": "The crystal's structure or ground state is in some doubt; see the notes after the results.", "values": {"r²SCAN_gap_without_the_coupling_eV": 1.07, "r²SCAN_gap_with_the_coupling_eV": 1.06, "valence_top_at": "L", "conduction_bottom_at": "Γ", "valence_spin_splitting_meV": 0, "valence_spin_splitting_coefficient_α_eV_Å": 0, "conduction_spin_splitting_meV": 0, "conduction_spin_splitting_coefficient_α_eV_Å": 0}, "structure": {"origin_choice": 2, "cell": {"a": 9.952}, "sites": [["Tl", "16c", 0, 0, 0], ["Ba", "8b", 0.375, 0.375, 0.375], ["O", "32e", 0.2306, 0.2306, 0.2306]], "relaxed_in": "r²SCAN", "starting_structure": "a calculated one from the Open Quantum Materials Database"}, "ground_state": {"method": "r²SCAN", "program": "dft", "energy_above_hull_meV_per_atom": 56, "magnetic_order": "none"}, "notes_on_the_results": {"notes": ["Without the coupling, neither edge is a threefold level that lies clear of the other bands, so no split-off energy is given.", "The remaining notes are on the crystal's structure and ground state.", "The crystal lies 56 meV per atom above another structure of this formula, one from the Materials Project in space group Pnma.", "At its size, the gap in r²SCAN is typically 20 to 40% too narrow, by our tests, and can be under half the real one."]}, "run_times": {"this_property": ["r²SCAN+SOC single point with band energies (14 atoms, 4×4×4 k-mesh, with a search for the band edges over many further k-points): 11 s on 16 vCPUs (Intel Xeon)."]}}